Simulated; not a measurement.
{"formula": "CoInSn", "space_group": "F-43m", "property": "magnetic ground state among collinear orders", "method": {"name": "r²SCAN", "program": "dft", "known_error": "On metals of V to Ni other than oxides and halides in our tests, it told rightly whether a magnet has a net moment or is an antiferromagnet in 82 of 96, made strong magnets' net moments 14% too large on average, and gave moments to 13 of 22 that have no magnetic order. Its competing phases and elements may have used any of our builds. Put on one zero, their energies agreed within 0.13 meV per atom in nine of ten, but about one magnetic run in fifty ended in another state."}, "notes": ["The moments are spins alone, and a site's is that within a sphere whose radius is about 0.4 of its atom's shortest bond.", "The values with spin–orbit coupling rest on a further run, with no atom moved and the spins started along c. All the others leave it out.", "r²SCAN puts the magnetic metals Cr, Fe and Co too low in energy beside many of their compounds, so one that has been made can seem unstable, most of all where that element is among its competing phases. r²SCAN puts grey tin, the reference for Sn, about 0.1 eV per atom too far below white tin, the metal (against the real difference in Mehl et al., arXiv:2010.07168). So a metal's formation energy can be about 0.1 eV too high for each Sn atom, as our fit to measured intermetallics also finds, with a wide scatter. That changes its energy above the hull only where elemental Sn is a competing phase.", "Plain r²SCAN's moments in the antiferromagnetic metals that we tested were about right where the measured ones are large, but 1 to 2 μB too high where those are about 2 μB or less. Plain r²SCAN also gives moments, small or large, to many metals that have no magnetic order."], "caution": "Some of these results are doubtful; see the notes after them.", "values": {"magnetic_order": "antiferromagnetic", "kind_of_order_is_decided_in_this_method": true, "net_moment_μB_per_formula_unit": 0.0, "site_moments_μB": {"Co": [0.76, -0.76]}, "with_spin_orbit": {"sizes_of_spin_moments_μB": {"Co": 0.8}}, "without_it_on_the_same_k_points": {"sizes_of_spin_moments_μB": {"Co": 0.8}}, "list_of_orders": [{"order": "the ground state's order (spins opposed in 2/3 of the Co–Co pairs at 4.34 Å and 1/3 at 6.13 Å)", "energy_meV_per_magnetic_atom": -9.9}, {"order": "spins opposed in 2/3 of the Co–Co pairs at 4.34 Å and none at 6.13 Å", "energy_meV_per_magnetic_atom": -6.6}, {"order": "spins opposed in half of the Co–Co pairs at 4.34 Å and all at 6.13 Å (0.5 μB on Co)", "energy_meV_per_magnetic_atom": -3.1}, {"order": "parallel spins (0.1 μB on Co)", "energy_meV_per_magnetic_atom": -0.8}, {"order": "no moments", "energy_meV_per_magnetic_atom": 0}]}, "structure": {"cell": {"a": 6.155}, "sites": [["Co", "4a", 0, 0, 0], ["In", "4c", 0.25, 0.25, 0.25], ["Sn", "4d", 0.75, 0.75, 0.75]], "relaxed_in": "r²SCAN", "starting_structure": "a calculated one from the Open Quantum Materials Database"}, "ground_state": {"method": "r²SCAN", "program": "dft", "energy_above_hull_meV_per_atom": 82}, "notes_on_the_results": {"notes": ["By their coarse meshes of k-points, the list's energies can be several meV off.", "Spins are opposed in 2/3 of the Co–Co pairs at 4.35 Å and in 1/3 at 6.16 Å. Only some starts reach its moments, and DFT often gives such a metal moments that the real one lacks, so this one's may not be real.", "This is the lowest state found from seven collinear starts. The list's distances and energies, per Co, are from rougher runs with fewer k-points, on the structure relaxed from parallel spins. With the two compared states relaxed and with the full k-points, this state lies 10.4 meV per Co below the state without moments."]}}